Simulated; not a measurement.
{"formula": "Ca3Zn6Ga5", "space_group": "Pmmn", "property": "plasma frequency and Fermi velocity", "method": {"name": "r²SCAN", "program": "The DFT code and BoltzTraP2 26.3.1", "known_error": "In our tests on 28 metals, its plasma frequencies missed the measured ones by 13% in the median and were mostly too high, most of all in the magnets Fe and FeSn, at 1.7 and 2.6 times the measured."}, "notes": ["BoltzTraP2 interpolated the bands from 3440 irreducible k-points. The sums over the Fermi surface are at 300 K, without spin–orbit coupling. The plasma frequency is Drude's, unscreened. All electrons are taken to have one mean free path λ, which isn't calculated. Correlations that make electrons heavier are left out."], "structure": {"origin_choice": 2, "cell": {"a": 4.273, "b": 12.642, "c": 9.552}, "sites": [["Ca", "2a", 0.25, 0.25, 0.2496], ["Ca", "4e", 0.25, 0.5536, 0.2478], ["Zn", "2b", 0.25, 0.75, 0.0465], ["Zn", "2b", 0.25, 0.75, 0.4531], ["Zn", "4e", 0.25, 0.1073, 0.9765], ["Zn", "4e", 0.25, 0.5877, 0.6131], ["Ga", "2a", 0.25, 0.25, 0.7596], ["Ga", "4e", 0.25, 0.1124, 0.5302], ["Ga", "4e", 0.25, 0.5893, 0.8818]], "relaxed_in": "r²SCAN", "starting_structure": "a calculated one from the Alexandria database"}, "values": {"plasma_frequency_eV": 4.18, "rms_fermi_velocity_1e5_m_per_s": 6.8, "resistivity_times_mean_free_path_1e-16_ohm_m2": 20.0, "lowest_plasma_frequency_eV": 3.64, "highest_plasma_frequency_eV": 4.89, "resistivity_times_mean_free_path_along_best_axis_1e-16_ohm_m2": 14.4, "resistivity_times_mean_free_path_along_worst_axis_1e-16_ohm_m2": 27.3}, "ground_state": {"method": "r²SCAN", "program": "dft", "energy_above_hull_meV_per_atom": 38, "magnetic_order": "none"}, "notes_on_the_results": {"notes": ["The plasma frequency is 4.89 eV along a, 3.91 along b and 3.64 along c, with a root mean square of 4.18. On their own k-mesh, these sums have 0.27 states per eV and atom at the Fermi level.", "The resistivity times λ is 14.4 × 10⁻¹⁶ Ω m² along a, 22.6 along b and 27.3 along c, with a harmonic mean of 20.0."]}, "run_times": {"this_property": ["r²SCAN single point with band energies, 13 runs (28 atoms, 84 k-points): from 38 s (bands at 36 k-points) to 5.1 min (bands at 1,147 k-points) on 16 vCPUs, summing to 31 min.", "BoltzTraP2, band interpolation and Boltzmann transport, 5 runs (28 atoms): from 3 s (12 bands, 36 irreducible k-points) to 12 s (14 bands, 1,293 irreducible k-points) on 4 vCPUs (AMD EPYC), summing to 30 s.", "BoltzTraP2, band interpolation and Boltzmann transport (28 atoms, 14 bands, 3,440 irreducible k-points): 34 s on 32 vCPUs (AMD EPYC).", "Together these used 8.7 vCPU-hours."]}}